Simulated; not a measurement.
{"formula": "Pd21Sn2P6", "space_group": "Fm-3m", "property": "Mössbauer parameters", "of": {"nucleus": "119Sn"}, "method": {"name": "r²SCAN", "program": "dft", "known_error": "In our tests its isomer shifts missed 27 measured ones by 0.12 mm/s on average, and its splittings were typically a quarter off, and too large for tin(II)."}, "notes": ["The parameters are for atoms at rest. Velocities are for the γ ray of 23.87 keV.", "The isomer shift is against CaSnO₃ or SnO₂, from the density at the nucleus by a straight line that is fitted to the measured shifts of 27 sites. How well it ranks similar crystals hasn't been tested.", "The values leave out spin–orbit coupling."], "values": {"sites": {"Sn": {"isomer_shift_mm_per_s": 2.24, "quadrupole_splitting_mm_per_s": 0}}}, "structure": {"cell": {"a": 12.057}, "sites": [["Pd", "4a", 0, 0, 0], ["Pd", "32f", 0.3823, 0.3823, 0.3823], ["Pd", "48h", 0, 0.1722, 0.1722], ["Sn", "8c", 0.25, 0.25, 0.25], ["P", "24e", 0.2613, 0, 0]], "relaxed_in": "r²SCAN", "starting_structure": "a calculated one from the Alexandria database"}, "ground_state": {"method": "r²SCAN", "program": "dft", "energy_above_hull_meV_per_atom": 18, "magnetic_order": "none"}, "notes_on_the_results": {"notes": ["By Löwdin's projections, Sn's valence shell holds 1.59 s and 2.46 p electrons. These counts move charge from anions to cations, so they compare only between sites with like neighbours, and to about 0.03 electron. In a few test crystals an s electron was worth about +3.6 mm/s of shift, and a p electron −0.4."]}, "run_times": {"this_property": ["r²SCAN single point with electric field gradients (29 atoms, 6×6×6 k-mesh): 18 s on 16 vCPUs (Intel Xeon).", "r²SCAN single point with electric field gradients (29 atoms, 5×5×5 k-mesh): 18 s on 4 vCPUs (AMD EPYC).", "r²SCAN single point (29 atoms, 6×6×6 k-mesh): 19 s on 16 vCPUs (AMD EPYC).", "Together these used 11 vCPU-minutes."]}}